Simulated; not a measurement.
{"material": "amorphous SiO₂/largely crystalline HfO₂ with an oxide layer of Cs, at 3.6×10¹⁴ cations/cm²", "family": "thinner and thicker dipole layers between amorphous silica and largely crystalline hafnia", "design": {"dopant": "Cs", "codopant": null, "share": 50, "cations": 4}, "added_cations_1e14_per_cm2": {"Cs": 3.63}, "method": "Learned potentials made this structure. NEP89 quenched the two films, and PET-MAD relaxed them, and then, with every mass set to 25 u, melted the middle of the stack at 5000 K, held it at 3200 K for 4.5 ps, cooled it to 1400 K in 9 ps and then to 100 K, and relaxed it. r²SCAN at 500 eV (PAW, Γ point, dipole correction) then relaxed it for up to 12 steps, towards 0.12 eV/Å. Atoms tagged 0 stayed where the potentials put them, and those tagged 2 moved as one body. The undoped stacks' and crystalline oxides' values were calculated beforehand in the DFT code, with the same PAW files. A threshold shift is the vacuum step of a blank, which is the same stack with a layer of HfO₂, less this stack's. The blank's layer has as many cations as this one. What HSE06 adds to the blank is taken from a blank with eight. No cell was tested for whether bonds still join the silica to the hafnia.", "check_against_measurements": "At this dose the method failed its check. With La, Al and Y, mean shifts from the blank were 0.165 V off, where predicting no shift gives 0.166, though the three came out in the measured order. From the stack with no layer, which wasn't the check's zero, they were 0.05 V off. The measured values were interpolated or scaled from other doses, and the other elements and quantities are unchecked at this one. No measured shift was compared for Cs.", "limits": "There is no silicon channel, gate metal or fixed charge, and the layer was put at the interface by hand. The potentials have no explicit long-range electrostatics. PET-MAD's energies favour large dipoles more than r²SCAN's do, so it probably exaggerates differences between layers. The slab's free faces can set its gap. The melt's height is fixed by an assumed volume for each oxide, which the added thickness mostly repeats.", "note": "This is one small glass. Its step scatters from glass to glass by 0.6 to 1.2 V, depending on the layer, so only the mean of many is a prediction. A state's shares are as the DFT code divides it among the atoms, and another division would give other shares.", "zero_of_the_shifts": "The blank only adds HfO₂ to HfO₂, which should shift nothing, yet its vacuum step lies 0.21 ± 0.05 V from that of the stack with no layer, for an unknown cause. So the zero of these shifts is unsure by about that much, and those from the blank were mostly more negative than the measured ones.", "threshold_shift_of_all_cells_V": {"mean": -1.535, "standard_error": 0.116, "cells": 126, "mean_from_the_stack_with_no_layer": -1.317}, "r2SCAN": {"vacuum_step_hafnia_less_silica_eV": 0.462, "slab_gap_eV": 3.289, "highest_filled_state_shares": {"O": 0.91, "Si": 0.0, "Hf": 0.06, "Cs": 0.03}, "lowest_empty_state_shares": {"O": 0.65, "Si": 0.29, "Hf": 0.02, "Cs": 0.05}, "threshold_shift_V": -1.461, "largest_force_left_eV_per_angstrom": 0.375, "dopants": {"Cs": {"effective_coordination_number": 5.73, "oxygen_bond_angstrom": 3.059, "share_of_its_oxygens_on_Si": 0.48, "share_of_its_oxygens_on_Hf": 0.57}}, "Si_O_Si_bridges": 47, "oxygens_on_one_Si": 2, "O_O_bonds": 0}, "structure_from_the_learned_potentials": {"cell_angstrom": [10.5, 10.5, 29.0], "elements": "O O Si O O O O Si Si O O Si O O O Si O O Si Si Si O O Si O O O Si O O Si Si O O O O O Si Si O O O Si Si O O Si O O Si O O O O O O O O O Si O Si Si O O O O Si Si O O Si O Hf O Hf O Hf Hf O O Hf Hf O O O O Hf O O O O O O O Hf O Hf O Hf O Hf O O Hf O O Hf O O O Hf O Hf O O O O O Hf O O O Hf O O O O Hf Hf O Hf Hf Hf O O O Hf O O O O O Hf Cs Cs Cs O O Cs", "tags": "011101000101001110010010000011001100010010101110111010100001101011110111112211121121222211222112111112122111222222221111121112121221121222211222111111", "positions_angstrom": [[2.293, 9.936, 7.431], [7.748, 0.598, 10.432], [5.275, 8.13, 13.576], [2.854, 5.563, 10.948], [10.026, 10.475, 7.636], [9.29, 7.312, 12.312], [7.614, 9.796, 6.327], [3.198, 8.731, 6.837], [0.568, 2.601, 8.904], [4.112, 1.618, 12.849], [9.346, 1.275, 5.539], [4.062, 0.19, 11.993], [1.461, 1.271, 8.912], [9.196, 4.045, 5.671], [6.143, 3.023, 12.139], [6.596, 5.76, 9.927], [6.73, 7.69, 12.916], [6.15, 9.936, 8.483], [1.002, 10.329, 8.331], [7.5, 3.797, 11.698], [3.392, 6.002, 7.713], [3.493, 7.612, 7.989], [7.73, 5.185, 12.553], [0.441, 7.893, 6.036], [5.853, 1.203, 6.521], [0.282, 7.858, 7.678], [1.754, 5.787, 7.779], [6.083, 5.442, 6.978], [7.538, 6.929, 10.504], [5.053, 0.321, 10.715], [0.398, 6.431, 8.488], [9.341, 2.633, 6.46], [7.346, 4.318, 10.152], [3.786, 3.101, 10.715], [2.081, 8.043, 5.764], [0.166, 2.857, 7.362], [4.703, 9.292, 6.355], [2.948, 4.271, 9.954], [6.062, 10.117, 6.866], [10.09, 9.16, 5.455], [4.117, 4.41, 12.935], [6.029, 2.026, 8.982], [4.083, 5.769, 11.983], [9.2, 10.286, 6.231], [0.903, 9.463, 9.685], [1.461, 3.765, 9.582], [1.02, 9.894, 11.228], [9.614, 5.577, 7.893], [10.268, 0.464, 11.567], [4.532, 3.03, 12.156], [9.724, 2.304, 9.732], [6.267, 6.156, 8.421], [4.163, 7.04, 12.952], [4.55, 5.86, 6.512], [2.481, 0.036, 11.631], [10.116, 6.56, 5.525], [7.469, 5.895, 6.205], [5.995, 3.833, 6.982], [8.076, 2.392, 7.44], [6.273, 0.566, 9.677], [4.709, 9.554, 12.929], [9.087, 5.544, 6.316], [9.086, 1.429, 10.918], [3.85, 4.76, 8.683], [0.948, 8.512, 12.026], [0.956, 5.969, 12.822], [5.353, 5.731, 10.974], [0.348, 6.976, 11.796], [6.465, 2.39, 7.464], [8.614, 2.625, 11.954], [0.339, 6.618, 10.11], [7.804, 6.808, 12.097], [2.855, 7.103, 19.683], [9.89, 3.288, 17.846], [4.653, 0.493, 21.535], [8.145, 1.755, 23.114], [1.14, 9.846, 17.874], [9.887, 8.572, 18.285], [2.924, 3.291, 18.329], [6.391, 2.906, 23.543], [4.624, 4.606, 17.902], [2.884, 8.56, 18.3], [9.891, 4.341, 22.012], [1.357, 2.09, 17.775], [4.653, 5.743, 21.53], [9.898, 0.464, 23.488], [1.142, 0.498, 21.531], [4.647, 7.002, 23.111], [4.67, 2.134, 17.826], [6.373, 1.856, 19.743], [9.901, 8.156, 23.541], [8.149, 8.471, 21.728], [4.65, 8.47, 21.723], [6.384, 4.601, 19.887], [8.065, 4.594, 17.882], [4.646, 1.755, 23.114], [9.898, 4.63, 19.806], [4.625, 5.986, 19.394], [9.89, 1.802, 19.387], [8.129, 0.743, 19.332], [5.375, 8.254, 15.132], [1.143, 1.756, 23.113], [1.258, 4.597, 17.874], [1.142, 3.222, 21.722], [1.144, 7.006, 23.108], [2.9, 9.828, 19.859], [1.131, 7.388, 17.79], [1.104, 5.934, 19.379], [6.402, 0.465, 23.486], [4.645, 3.217, 21.72], [2.895, 5.713, 23.474], [9.898, 9.593, 22.015], [8.141, 5.748, 21.531], [2.894, 4.336, 22.009], [8.143, 3.221, 21.724], [1.137, 5.746, 21.528], [8.131, 9.839, 17.843], [2.902, 4.591, 19.891], [6.392, 9.794, 19.81], [6.381, 3.318, 18.325], [9.9, 7.139, 19.67], [2.895, 8.153, 23.54], [2.933, 1.849, 19.738], [8.184, 5.944, 19.37], [6.399, 7.097, 19.602], [6.396, 5.713, 23.487], [4.635, 9.848, 17.887], [6.395, 8.155, 23.545], [4.662, 0.715, 19.392], [6.401, 9.588, 22.017], [8.153, 0.498, 21.533], [1.148, 0.761, 19.343], [6.366, 8.519, 18.192], [6.394, 4.34, 22.014], [9.918, 3.173, 15.992], [9.893, 2.907, 23.541], [2.895, 0.464, 23.482], [8.147, 7.003, 23.116], [2.894, 2.905, 23.539], [4.574, 7.388, 17.864], [9.881, 9.831, 19.855], [1.148, 8.473, 21.718], [9.892, 5.714, 23.484], [2.898, 9.589, 22.014], [0.905, 1.194, 14.826], [6.396, 0.661, 15.341], [2.75, 5.955, 15.361], [8.184, 7.383, 17.8], [7.924, 2.09, 17.775], [9.33, 5.795, 15.13]]}, "structure_after_r2SCAN": {"cell_angstrom": [10.5, 10.5, 29.0], "elements": "O O Si O O O O Si Si O O Si O O O Si O O Si Si Si O O Si O O O Si O O Si Si O O O O O Si Si O O O Si Si O O Si O O Si O O O O O O O O O Si O Si Si O O O O Si Si O O Si O Hf O Hf O Hf Hf O O Hf Hf O O O O Hf O O O O O O O Hf O Hf O Hf O Hf O O Hf O O Hf O O O Hf O Hf O O O O O Hf O O O Hf O O O O Hf Hf O Hf Hf Hf O O O Hf O O O O O Hf Cs Cs Cs O O Cs", "tags": "011101000101001110010010000011001100010010101110111010100001101011110111112211121121222211222112111112122111222222221111121112121221121222211222111111", "positions_angstrom": [[2.293, 9.936, 7.431], [7.748, 0.585, 10.423], [5.184, 8.045, 13.626], [2.844, 5.526, 10.964], [10.026, 10.475, 7.636], [9.212, 7.36, 12.323], [7.614, 9.796, 6.327], [3.198, 8.731, 6.837], [0.568, 2.601, 8.904], [4.123, 1.568, 12.81], [9.346, 1.275, 5.539], [4.06, 0.122, 12.009], [1.461, 1.271, 8.912], [9.196, 4.045, 5.671], [6.146, 2.963, 12.017], [6.591, 5.772, 9.928], [6.658, 7.642, 12.991], [6.15, 9.936, 8.483], [1.002, 10.329, 8.331], [7.496, 3.78, 11.638], [3.392, 6.002, 7.713], [3.493, 7.612, 7.989], [7.67, 5.171, 12.494], [0.441, 7.893, 6.036], [5.853, 1.203, 6.521], [0.282, 7.858, 7.678], [1.754, 5.787, 7.779], [6.083, 5.442, 6.978], [7.474, 6.97, 10.529], [5.075, 0.25, 10.74], [0.398, 6.431, 8.488], [9.341, 2.633, 6.46], [7.362, 4.336, 10.103], [3.76, 3.054, 10.674], [2.081, 8.043, 5.764], [0.166, 2.857, 7.362], [4.703, 9.292, 6.355], [2.94, 4.256, 9.948], [6.062, 10.117, 6.866], [10.09, 9.16, 5.455], [4.153, 4.337, 12.896], [6.029, 2.026, 8.982], [4.088, 5.712, 11.982], [9.2, 10.286, 6.231], [0.917, 9.443, 9.669], [1.45, 3.774, 9.566], [1.014, 9.845, 11.218], [9.614, 5.577, 7.893], [10.26, 0.426, 11.534], [4.539, 2.966, 12.098], [9.722, 2.288, 9.714], [6.267, 6.156, 8.421], [4.108, 6.954, 12.984], [4.55, 5.86, 6.512], [2.488, -0.05, 11.622], [10.116, 6.56, 5.525], [7.469, 5.895, 6.205], [5.995, 3.833, 6.982], [8.076, 2.392, 7.44], [6.268, 0.56, 9.682], [4.66, 9.478, 12.976], [9.087, 5.544, 6.316], [9.089, 1.414, 10.899], [3.85, 4.76, 8.683], [0.91, 8.461, 12.012], [0.772, 5.829, 12.703], [5.335, 5.716, 10.955], [0.244, 6.951, 11.77], [6.465, 2.39, 7.464], [8.616, 2.622, 11.915], [0.285, 6.632, 10.09], [7.739, 6.81, 12.123], [1.923, 6.616, 19.176], [8.923, 2.742, 17.408], [3.698, -0.005, 21.014], [7.19, 1.257, 22.592], [0.194, 9.368, 17.35], [8.944, 8.075, 17.786], [1.983, 2.795, 17.878], [5.436, 2.408, 23.021], [3.689, 4.113, 17.412], [1.925, 8.066, 17.801], [8.936, 3.842, 21.49], [0.398, 1.612, 17.35], [3.698, 5.245, 21.008], [8.943, -0.034, 22.967], [0.187, 0.0, 21.009], [3.692, 6.504, 22.59], [3.697, 1.647, 17.341], [5.413, 1.375, 19.242], [8.946, 7.658, 23.02], [7.194, 7.973, 21.206], [3.695, 7.972, 21.201], [5.439, 4.13, 19.367], [7.12, 4.089, 17.359], [3.691, 1.257, 22.593], [8.964, 4.12, 19.264], [3.701, 5.533, 18.861], [8.929, 1.292, 18.918], [7.158, 0.218, 18.838], [5.259, 8.101, 15.198], [0.188, 1.258, 22.591], [0.331, 4.112, 17.336], [0.187, 2.724, 21.2], [0.19, 6.508, 22.586], [1.931, 9.338, 19.355], [0.184, 6.892, 17.283], [0.163, 5.436, 18.865], [5.447, -0.033, 22.964], [3.69, 2.719, 21.198], [1.94, 5.215, 22.952], [8.943, 9.094, 21.493], [7.186, 5.25, 21.009], [1.939, 3.838, 21.487], [7.188, 2.723, 21.202], [0.182, 5.248, 21.006], [7.253, 9.364, 17.306], [1.939, 4.112, 19.384], [5.444, 9.319, 19.21], [5.421, 2.82, 17.838], [8.954, 6.635, 19.17], [1.94, 7.655, 23.018], [1.988, 1.353, 19.266], [7.225, 5.473, 18.821], [5.452, 6.621, 18.918], [5.441, 5.215, 22.966], [3.608, 9.349, 17.363], [5.44, 7.657, 23.023], [3.714, 0.202, 18.874], [5.446, 9.09, 21.495], [7.198, -0.0, 21.011], [0.202, 0.252, 18.871], [5.43, 8.072, 17.454], [5.439, 3.842, 21.492], [8.99, 2.494, 15.53], [8.938, 2.409, 23.02], [1.94, -0.034, 22.96], [7.192, 6.505, 22.594], [1.939, 2.406, 23.018], [3.567, 6.883, 17.251], [8.935, 9.33, 19.352], [0.193, 7.974, 21.196], [8.937, 5.216, 22.962], [1.944, 9.09, 21.493], [0.577, 0.578, 14.751], [6.962, 0.594, 14.661], [2.305, 5.367, 15.051], [7.317, 6.882, 17.239], [6.988, 1.596, 17.302], [9.126, 5.339, 15.034]]}, "run_times": ["melt and quench of 2 cells with the learned potential PET-MAD, 64 runs (150 atoms): 2,106 to 4,467 s each on 4 vCPUs (AMD EPYC, Intel Xeon).", "r²SCAN relaxation, 127 runs (150 atoms): 109 to 1,030 s each on 16 vCPUs (AMD EPYC, Intel Xeon).", "HSE06 single point, 4 runs (150 atoms): 405 to 669 s each on 16 vCPUs (AMD EPYC, Intel Xeon)."]}